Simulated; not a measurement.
{"formula": "BaMnP2O7", "space_group": "P2_1/c", "property": "electronic permittivity and Born charges", "method": {"name": "HSE06 perturbation theory, with the ions held, on the structure from r²SCAN+U (U = 1.7 eV on Mn), in its magnetic order", "program": "dft", "known_error": "In our tests of HSE06 on 15 magnetic insulators, beside four in which it gave no value or didn't finish, the electronic permittivity was typically 6% from the measured one, and no crystal's mean error was much over 10%, except in two compounds of Eu, whose values were 20 and 51% too high."}, "notes": ["The indices and the reflectance, at normal incidence, hold well below the gap and above the vibrations, and the polarisability is by Clausius and Mossotti's relation. A single permittivity is a mean over directions, and the single index and the reflectance follow from the mean electronic permittivity. The principal indices are listed lowest first, and the birefringence is their spread.", "Tensors have x along a and y in the plane of a and b, and a Born tensor is that of the atom at its site's listed position, with a row for each direction of the field. An element's sites are numbered in the structure's order.", "The structure's stability wasn't tested in HSE06.", "The remaining notes are on the crystal's structure and ground state.", "In our tests on oxides of divalent Mn or Ni, the gap in r²SCAN with a U was mostly too narrow, by up to 1.8 eV.", "r²SCAN+U can choose the wrong magnetic order, or give one to a crystal that really has none."], "values": {"electronic_permittivity": 2.68, "refractive_index": 1.64, "principal_refractive_indices": [1.622, 1.642, 1.644], "birefringence": 0.022, "reflectance_below_the_gap": 0.058, "electronic_polarisability_Å3_per_formula_unit": 13.3, "electronic_permittivity_tensor": [[2.69, 0, 0.02], [0, 2.7, 0], [0.02, 0, 2.64]], "born_charges_e": [{"site": "Ba", "mean": 2.72, "tensor": [[2.93, 0.03, -0.02], [-0.04, 2.74, 0.05], [0.02, -0.08, 2.47]]}, {"site": "Mn", "mean": 2.38, "tensor": [[2.3, -0.08, 0.31], [-0.22, 2.54, 0.12], [0.12, 0.21, 2.3]]}, {"site": "P1", "mean": 3.55, "tensor": [[3.57, 0.02, -0.22], [-0.05, 3.51, -0.12], [0.15, 0.61, 3.58]]}, {"site": "P2", "mean": 3.54, "tensor": [[3.31, 0.06, 0.08], [0.13, 3.82, -0.54], [0.01, 0.02, 3.5]]}, {"site": "O1", "mean": -1.71, "tensor": [[-2.42, 0.21, -0.1], [0.21, -1.11, -0.05], [-0.29, 0.09, -1.59]]}, {"site": "O2", "mean": -1.73, "tensor": [[-1.83, 0.08, 0.51], [0.11, -1.16, 0.01], [0.56, -0.04, -2.21]]}, {"site": "O3", "mean": -1.79, "tensor": [[-0.93, 0.22, -0.14], [0.21, -2.35, 1.03], [-0.17, 1.09, -2.07]]}, {"site": "O4", "mean": -1.73, "tensor": [[-2.25, 0.15, -0.42], [0.08, -1.67, -0.09], [-0.44, 0.01, -1.29]]}, {"site": "O5", "mean": -1.77, "tensor": [[-1.82, 0.31, 0.34], [0.26, -1.66, -0.14], [0.39, -0.24, -1.84]]}, {"site": "O6", "mean": -1.74, "tensor": [[-1.31, 0.13, 0.08], [0.11, -2.73, 0.26], [0.12, 0.34, -1.18]]}, {"site": "O7", "mean": -1.72, "tensor": [[-1.55, 0.24, -0.43], [0.33, -1.94, 0.49], [-0.46, 0.31, -1.68]]}]}, "structure": {"cell": {"a": 5.579, "b": 8.593, "c": 14.042, "beta": 112.97}, "sites": [["Ba", "4e", 0.0594, 0.1417, 0.2799], ["Mn", "4e", 0.4268, 0.1583, 0.6081], ["P", "4e", 0.2054, 0.693, 0.0184], ["P", "4e", 0.4138, 0.55, 0.6624], ["O", "4e", 0.0624, 0.1675, 0.4795], ["O", "4e", 0.2116, 0.6789, 0.9111], ["O", "4e", 0.2838, 0.6276, 0.5494], ["O", "4e", 0.2967, 0.0816, 0.796], ["O", "4e", 0.2898, 0.6254, 0.7312], ["O", "4e", 0.3431, 0.1211, 0.1479], ["O", "4e", 0.4132, 0.5925, 0.0985]], "relaxed_in": "r²SCAN+U (U = 1.7 eV on Mn)", "starting_structure": "a calculated one from the Materials Project"}, "ground_state": {"method": "r²SCAN+U", "program": "dft", "energy_above_hull_meV_per_atom": 0, "magnetic_order": "antiferromagnetic"}, "run_times": {"this_property": ["HSE06 single point (88 atoms, 2 k-points, spin-polarised): 55 s on 16 vCPUs (AMD EPYC).", "HSE06 DFPT permittivity and Born charges with their ground state (88 atoms, 2 k-points, spin-polarised): 62 min on 32 vCPUs (AMD EPYC).", "Together these used 33 vCPU-hours."]}}